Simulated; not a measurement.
{"formula": "NaCu2NbS4", "space_group": "Ama2", "property": "infrared spectrum", "method": {"name": "r²SCAN, from the harmonic vibrations at Γ and the Born charges", "program": "dft", "known_error": "In our tests of r²SCAN on 200 measured infrared and Raman lines of 41 crystals, half of the frequencies were within 1.6% and nine in ten within 7%, soft ones worst, but no intensity was compared with a measurement."}, "notes": ["By symmetry, the optical modes are 9A2, seen in Raman spectra alone; and 13A1 + 9B1 + 14B2, seen in both Raman and infrared spectra.", "Only a few kinds of bond are examined in naming a mode's motion, so it may also stretch others.", "The lines are at their harmonic, transverse frequencies. Stability away from Γ wasn't calculated. Intensities are areas, averaged over directions and for a mole of the formula as it's written. A relative one has the largest as 100, and is null where symmetry forbids the line. Brackets give the direction of the field that is absorbed. Only the main shares of the kinetic energy are given.", "The remaining notes are on the crystal's structure and ground state.", "r²SCAN puts Cu's and Ag's filled d levels too high, so such a compound's gap is typically 0.6 to 1.1 eV too narrow, and can close."], "caution": "Some of these results are doubtful; see the notes after them.", "structure": {"cell": {"a": 7.528, "b": 18.346, "c": 5.541}, "sites": [["Na", "4b", 0.25, 0.1707, 0], ["Cu", "4a", 0, 0, 0.0819], ["Cu", "4b", 0.25, 0.3971, 0.0678], ["Nb", "4b", 0.25, 0.3895, 0.5658], ["S", "4b", 0.25, 0.2934, 0.3071], ["S", "4b", 0.25, 0.4958, 0.3329], ["S", "8c", 0.0046, 0.3961, 0.8148]], "relaxed_in": "r²SCAN", "starting_structure": "a measured one from the Crystallography Open Database"}, "values": {"infrared_active_lines": 36, "strongest_line_cm-1": 457, "its_intensity_km_per_mol": 209, "total_intensity_km_per_mol": 1102, "highest_polar_longitudinal_frequency_cm-1": 471, "lines": [{"frequency_cm-1": 8, "symmetry": "B1 (∥ a)", "relative_intensity": 12, "raman_active": true, "kinetic_energy": "S 59%, Na 20%, Cu 19%"}, {"frequency_cm-1": 46, "symmetry": "A2", "relative_intensity": null, "raman_active": true, "kinetic_energy": "S 70%, Na 23%"}, {"frequency_cm-1": 51, "symmetry": "B2 (∥ b)", "relative_intensity": 6, "raman_active": true, "kinetic_energy": "S 36%, Nb 28%, Cu 24%"}, {"frequency_cm-1": 66, "symmetry": "A2", "relative_intensity": null, "raman_active": true, "kinetic_energy": "Cu 41%, Na 29%, S 21%"}, {"frequency_cm-1": 77, "symmetry": "B1 (∥ a)", "relative_intensity": 14, "raman_active": true, "kinetic_energy": "Cu 52%, Na 31%, S 16%"}, {"frequency_cm-1": 77, "symmetry": "A1 (∥ c)", "relative_intensity": 3, "raman_active": true, "kinetic_energy": "Cu 55%, S 23%"}, {"frequency_cm-1": 88, "symmetry": "B2 (∥ b)", "relative_intensity": 0, "raman_active": true, "kinetic_energy": "Cu 56%, Na 29%"}, {"frequency_cm-1": 91, "symmetry": "A2", "relative_intensity": null, "raman_active": true, "kinetic_energy": "Cu 74%, S 19%"}, {"frequency_cm-1": 91, "symmetry": "A1 (∥ c)", "relative_intensity": 6, "raman_active": true, "kinetic_energy": "Na 43%, Cu 41%"}, {"frequency_cm-1": 101, "symmetry": "B2 (∥ b)", "relative_intensity": 0, "raman_active": true, "kinetic_energy": "Na 65%, Cu 26%"}, {"frequency_cm-1": 104, "symmetry": "A1 (∥ c)", "relative_intensity": 0, "raman_active": true, "kinetic_energy": "Na 90%"}, {"frequency_cm-1": 111, "symmetry": "B1 (∥ a)", "relative_intensity": 10, "raman_active": true, "kinetic_energy": "Cu 56%, Na 23%"}, {"frequency_cm-1": 116, "symmetry": "A2", "relative_intensity": null, "raman_active": true, "kinetic_energy": "Cu 43%, Na 40%"}, {"frequency_cm-1": 117, "symmetry": "B2 (∥ b)", "relative_intensity": 51, "raman_active": true, "kinetic_energy": "Na 80%"}, {"frequency_cm-1": 122, "symmetry": "A1 (∥ c)", "relative_intensity": 6, "raman_active": true, "kinetic_energy": "Cu 42%, Na 37%"}, {"frequency_cm-1": 124, "symmetry": "B1 (∥ a)", "relative_intensity": 8, "raman_active": true, "kinetic_energy": "S 60%, Cu 18%, Na 16%"}, {"frequency_cm-1": 132, "symmetry": "B2 (∥ b)", "relative_intensity": 0, "raman_active": true, "kinetic_energy": "Cu 72%, Nb 20%"}, {"frequency_cm-1": 148, "symmetry": "A2", "relative_intensity": null, "raman_active": true, "kinetic_energy": "S 45%, Nb 42%"}, {"frequency_cm-1": 149, "symmetry": "A1 (∥ c)", "relative_intensity": 1, "raman_active": true, "kinetic_energy": "Nb 53%, Cu 23%, S 19%"}, {"frequency_cm-1": 176, "symmetry": "B1 (∥ a)", "relative_intensity": 4, "raman_active": true, "kinetic_energy": "Cu 52%, S 24%, Nb 23%"}, {"frequency_cm-1": 187, "symmetry": "B2 (∥ b)", "relative_intensity": 2, "raman_active": true, "kinetic_energy": "Cu 57%, S 22%, Nb 20%"}, {"frequency_cm-1": 193, "symmetry": "B2 (∥ b)", "relative_intensity": 1, "raman_active": true, "kinetic_energy": "Cu 68%, S 21%"}, {"frequency_cm-1": 194, "symmetry": "A1 (∥ c)", "relative_intensity": 1, "raman_active": true, "kinetic_energy": "Cu 65%, S 20%"}, {"frequency_cm-1": 206, "symmetry": "B1 (∥ a)", "relative_intensity": 5, "raman_active": true, "kinetic_energy": "S 67%, Cu 31%", "motion": "stretches Cu–S"}, {"frequency_cm-1": 210, "symmetry": "A2", "relative_intensity": null, "raman_active": true, "kinetic_energy": "S 84%", "motion": "stretches Cu–S"}, {"frequency_cm-1": 222, "symmetry": "B2 (∥ b)", "relative_intensity": 1, "raman_active": true, "kinetic_energy": "S 79%, Cu 19%", "motion": "stretches Cu–S"}, {"frequency_cm-1": 222, "symmetry": "A1 (∥ c)", "relative_intensity": 1, "raman_active": true, "kinetic_energy": "S 76%, Cu 16%", "motion": "stretches Cu–S"}, {"frequency_cm-1": 229, "symmetry": "B2 (∥ b)", "relative_intensity": 0, "raman_active": true, "kinetic_energy": "S 69%, Cu 16%", "motion": "stretches Cu–S"}, {"frequency_cm-1": 230, "symmetry": "A1 (∥ c)", "relative_intensity": 2, "raman_active": true, "kinetic_energy": "S 87%"}, {"frequency_cm-1": 242, "symmetry": "B1 (∥ a)", "relative_intensity": 0, "raman_active": true, "kinetic_energy": "S 83%, Cu 16%", "motion": "stretches Cu–S"}, {"frequency_cm-1": 253, "symmetry": "A2", "relative_intensity": null, "raman_active": true, "kinetic_energy": "S 83%, Cu 16%", "motion": "stretches Cu–S"}, {"frequency_cm-1": 261, "symmetry": "B1 (∥ a)", "relative_intensity": 5, "raman_active": true, "kinetic_energy": "S 79%, Cu 19%", "motion": "stretches Cu–S"}, {"frequency_cm-1": 262, "symmetry": "A1 (∥ c)", "relative_intensity": 3, "raman_active": true, "kinetic_energy": "S 82%", "motion": "stretches Cu–S"}, {"frequency_cm-1": 266, "symmetry": "B2 (∥ b)", "relative_intensity": 0, "raman_active": true, "kinetic_energy": "S 89%", "motion": "stretches Cu–S"}, {"frequency_cm-1": 281, "symmetry": "B2 (∥ b)", "relative_intensity": 0, "raman_active": true, "kinetic_energy": "S 89%", "motion": "stretches Cu–S"}, {"frequency_cm-1": 282, "symmetry": "A2", "relative_intensity": null, "raman_active": true, "kinetic_energy": "S 97%", "motion": "stretches Cu–S"}, {"frequency_cm-1": 289, "symmetry": "A1 (∥ c)", "relative_intensity": 0, "raman_active": true, "kinetic_energy": "S 98%", "motion": "stretches Cu–S"}, {"frequency_cm-1": 401, "symmetry": "A1 (∥ c)", "relative_intensity": 17, "raman_active": true, "kinetic_energy": "S 82%, Nb 17%", "motion": "stretches Nb–S"}, {"frequency_cm-1": 403, "symmetry": "B2 (∥ b)", "relative_intensity": 9, "raman_active": true, "kinetic_energy": "S 82%, Nb 15%", "motion": "stretches Nb–S"}, {"frequency_cm-1": 419, "symmetry": "A1 (∥ c)", "relative_intensity": 69, "raman_active": true, "kinetic_energy": "S 80%, Nb 19%", "motion": "stretches Nb–S"}, {"frequency_cm-1": 421, "symmetry": "B2 (∥ b)", "relative_intensity": 14, "raman_active": true, "kinetic_energy": "S 81%, Nb 17%", "motion": "stretches Nb–S"}, {"frequency_cm-1": 425, "symmetry": "B1 (∥ a)", "relative_intensity": 86, "raman_active": true, "kinetic_energy": "S 67%, Nb 31%", "motion": "stretches Nb–S"}, {"frequency_cm-1": 426, "symmetry": "A2", "relative_intensity": null, "raman_active": true, "kinetic_energy": "S 67%, Nb 32%", "motion": "stretches Nb–S"}, {"frequency_cm-1": 455, "symmetry": "B2 (∥ b)", "relative_intensity": 83, "raman_active": true, "kinetic_energy": "S 67%, Nb 32%", "motion": "stretches Nb–S"}, {"frequency_cm-1": 457, "symmetry": "A1 (∥ c)", "relative_intensity": 100, "raman_active": true, "kinetic_energy": "S 69%, Nb 30%", "motion": "stretches Nb–S"}]}, "ground_state": {"method": "r²SCAN", "program": "dft", "energy_above_hull_meV_per_atom": 24, "magnetic_order": "none"}, "notes_on_the_results": {"notes": ["The second strongest line, at 425 cm⁻¹, is 86% as strong as the strongest, so a small error could make them change places.", "The Born charges, as means over directions and each element's atoms, are 1.38 for Na, 0.19 for Cu, 2.20 for Nb and −0.99 for S. A line's dipole needn't follow from the mean Born charges, since their principal values run from 0.97 to 1.70 for Na, from −0.21 to 0.46 for Cu, from 1.33 to 3.46 for Nb and from −3.06 to −0.26 for S.", "The polar mode at 8 cm⁻¹ is so soft that a small error in the forces would move it far.", "The lowest vibration at Γ, at 8 cm⁻¹, is too near zero to tell whether the crystal would distort.", "In this method a strain lowers the structure's energy, so it is mechanically unstable, and these values are for it undistorted.", "The remaining notes are on the crystal's structure and ground state.", "The crystal's relaxation moved far from the starting structure."]}, "run_times": {"this_property": ["r²SCAN DFPT Γ-point phonons, permittivity and Born charges with their ground state (16 atoms, 48 k-points, further k-points of its own for the field's response): 3.7 min on 4 vCPUs (Intel Xeon 6975P-C).", "r²SCAN DFPT Γ-point phonons with their ground state (16 atoms, 162 k-points): 7 s on one H100 GPU.", "Together these used 15 vCPU-minutes and 7 s of an H100."]}}